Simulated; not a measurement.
{"formula": "Ca2AlTaO6", "space_group": "P2_1/c", "property": "the electronic and static permittivities, Born charges and optical vibrations at Γ", "method": {"name": "the dielectric response, starting from the crystal as relaxed in B3LYP", "program": "our DFT code", "run_in": "B3LYP", "by_quantity": ["birefringence: B3LYP, of the electrons alone, at long wavelengths; in size", "refractive index: B3LYP, of the electrons alone, at long wavelengths"], "in_general": "Perturbation theory gives the electronic permittivity and, except in most magnets, the Born charges. Where it can't take the ground state's functional, another stands in. Harmonic vibrations give the ions' part. Against measurements, r²SCAN's electronic permittivity was typically 5% off (HSE06's 2%), at worst 31% high or 66% low, and the top frequency 3%. Across 120 crystals, r²SCAN's static permittivity was typically 4% off below 20, and 21% above. Our DFT code gives the electrons' response and force constants. A repeat uses VASP. Our own scripts take slopes where runs give only forces or Berry phases, impose symmetry and sum rules, find the modes, and apply Gonze and Lee's formulas.", "caveats": ["Our DFT code calculated the response to a field and the vibrations at Γ by perturbation theory in B3LYP, for the relaxed crystal. The force constants come from a coarser k-mesh than usual, and are corrected by the change that r²SCAN shows between the two. The field's k-mesh was a little too coarse. So the response is corrected by two thirds of the change that r²SCAN shows from that mesh to a converged one, since HSE06's electronic permittivity changed by about that share in our tests.", "Those differ slightly, which adds to the error of any difference between the runs, and can by itself fail a check."]}, "structure": {"cell": {"a": 5.394, "b": 5.465, "c": 9.357, "beta": 125.06}, "sites": [["Ca", "4e", 0.2414, 0.0365, 0.749], ["Al", "2a", 0, 0, 0], ["Ta", "2d", 0.5, 0, 0.5], ["O", "4e", 0.1703, 0.2166, 0.4623], ["O", "4e", 0.2451, 0.7094, 0.4615], ["O", "4e", 0.3185, 0.0177, 0.2456]], "relaxed_in": "B3LYP", "starting_structure": "a calculated one from the Open Quantum Materials Database"}, "values": {"electronic_permittivity": 3.81, "static_permittivity": 23.4, "refractive_index": 1.952, "birefringence": 0.013, "lowest_optical_vibration_at_Γ_in_cm⁻¹": 104, "highest_vibration_at_Γ_without_the_longitudinal_shift_in_cm⁻¹": 837, "highest_vibration_at_Γ_with_the_longitudinal_shift_in_cm⁻¹": 837}, "notes_on_the_results": {"notes": ["Our DFT code calculated the response to a field and the vibrations at Γ by perturbation theory in B3LYP, for the relaxed crystal. The force constants come from a coarser k-mesh than usual, and are corrected by the change that r²SCAN shows between the two. The field's k-mesh was a little too coarse. So the response is corrected by two thirds of the change that r²SCAN shows from that mesh to a converged one, since HSE06's electronic permittivity changed by about that share in our tests. Uncorrected, its mean is 3.78.", "Electronic permittivity ε∞, with the ions held: 3.80 along b, and from 3.79 to 3.84 in the plane of a and c, with a mean of 3.81. Well below the gap and above the vibrations, the mean gives a refractive index of 1.952, and the birefringence is 0.013.", "Born charges in e, as means over directions: Ca +2.45, Al +3.82, Ta +6.05, O1 −2.45 (principal values −3.66, −1.86 and −1.84), O2 −2.47 (principal values −3.74, −1.85 and −1.81), O3 −2.46 (principal values −3.69, −1.93 and −1.76).", "Static permittivity, with the ions free and the cell held: 23.7 along b, and from 22.1 to 24.5 in the plane of a and c, with a mean of 23.4. Of the 19.6 that the ions add to the mean, 3.10 comes from the vibration at 266 cm⁻¹ (kinetic energy 59% O and 32% Ta), 2.70 from that at 275 cm⁻¹ (66% O and 26% Ta) and 2.66 from that at 266 cm⁻¹ (59% O and 30% Ta). The lowest vibration that adds 0.1 or more is at 107 cm⁻¹ (68% Ta and 25% Ca), and adds 0.15. The polar vibrations' mean frequency, weighted by what each adds and taken over inverse squares, is 234 cm⁻¹.", "Optical vibrations at Γ, without the longitudinal shift, run from 104 to 837 cm⁻¹, and number 57. The lowest one's kinetic energy is 68% Ta, 20% Ca and 10% O, and the highest one's 100% O. With the field that a long polar wave brings, the polar vibrations reach 776 cm⁻¹ at most, so the highest frequency is still the 837 of one that isn't polar."]}, "run_times": {"this_calculation": ["Our DFT code, B3LYP DFPT Γ-point phonons with their ground state (20 atoms, 18 k-points): 20 min on 16 vCPUs (AMD EPYC).", "Our DFT code, r²SCAN DFPT Γ-point phonons with their ground state, 2 runs (20 atoms): 14 s (18 k-points) and 22 s (36 k-points) on 16 vCPUs (AMD EPYC).", "Our DFT code, B3LYP single point (20 atoms, 12 k-points): 11 s on 16 vCPUs (Intel Xeon).", "Our DFT code, B3LYP DFPT permittivity and Born charges with their ground state (20 atoms, 12 k-points): 2.8 min on 16 vCPUs (Intel Xeon).", "Our DFT code, r²SCAN DFPT permittivity and Born charges with their ground state (20 atoms, 12 k-points): 18 s on 16 vCPUs (AMD EPYC).", "Our DFT code, r²SCAN DFPT permittivity and Born charges with their ground state (20 atoms, 36 k-points, further k-points of its own for the field's response): 22 s on 16 vCPUs (Intel Xeon).", "Together these used 6.4 vCPU-hours."]}}